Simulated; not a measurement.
{"formula": "BaCaLa2", "space_group": "P4mm", "property": "plasma frequency and Fermi velocity", "method": {"name": "r²SCAN", "program": "The DFT code and BoltzTraP2 26.3.1", "known_error": "In our tests on 28 metals, its plasma frequencies missed the measured ones by 13% in the median and were mostly too high, most of all in the magnets Fe and FeSn, at 1.7 and 2.6 times the measured."}, "notes": ["BoltzTraP2 interpolated the bands from 429 irreducible k-points. The sums over the Fermi surface are at 300 K, without spin–orbit coupling. The plasma frequency is Drude's, unscreened. All electrons are taken to have one mean free path λ, which isn't calculated. Correlations that make electrons heavier are left out.", "These are the figures of the magnetic order that is given, and can change much with that order.", "The remaining notes are on the crystal's structure and ground state.", "r²SCAN can give a metal moments that are too large, or that the real one lacks, and can choose the wrong order."], "caution": "The crystal's structure or ground state is in some doubt; see the notes after the results.", "values": {"plasma_frequency_eV": 2.29, "rms_fermi_velocity_1e5_m_per_s": 2.83, "resistivity_times_mean_free_path_1e-16_ohm_m2": 29.8, "lowest_plasma_frequency_eV": 1.11, "highest_plasma_frequency_eV": 2.7, "resistivity_times_mean_free_path_along_best_axis_1e-16_ohm_m2": 22.1, "resistivity_times_mean_free_path_along_worst_axis_1e-16_ohm_m2": 98.1}, "structure": {"cell": {"a": 3.918, "c": 11.7}, "sites": [["Ba", "1a", 0, 0, 0], ["Ca", "1b", 0.5, 0.5, 0.2863], ["La", "1a", 0, 0, 0.5254], ["La", "1b", 0.5, 0.5, 0.7306]], "relaxed_in": "r²SCAN", "starting_structure": "a calculated one from the Alexandria database"}, "ground_state": {"method": "r²SCAN", "program": "dft", "energy_above_hull_meV_per_atom": 59, "magnetic_order": "antiferromagnetic", "kind_of_order_is_decided_in_this_method": false}, "notes_on_the_results": {"notes": ["The plasma frequency is 2.70 eV in the ab plane and 1.11 along c, with a root mean square of 2.29. On their own k-mesh, these sums have 1.13 states per eV and atom at the Fermi level.", "The resistivity times λ is 22.1 × 10⁻¹⁶ Ω m² in the ab plane and 98.1 along c, with a harmonic mean of 29.8.", "The remaining notes are on the crystal's structure and ground state.", "The magnetic order is undecided, since the lowest states are too close to rank with confidence."]}, "run_times": {"this_property": ["r²SCAN single point with band energies, 7 runs (8 atoms, 576 k-points, spin-polarised): from 65 s (bands at 36 k-points) to 1.9 min (bands at 320 k-points) on 16 vCPUs (AMD EPYC), summing to 10 min.", "BoltzTraP2, band interpolation and Boltzmann transport, 4 runs (8 atoms): from 4 s (18 bands, 36 irreducible k-points) to 7 s (20 bands, 429 irreducible k-points) on 4 vCPUs (AMD EPYC), summing to 19 s.", "Together these used 2.8 vCPU-hours."]}}